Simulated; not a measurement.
{"step": "CH2CH* → CH2C* + H*", "face": "Mo₃Si(110)", "about": "Part of a network of reactions for the thermal atomic layer deposition of Mo3Si on itself. The slab was cut from the crystal at rev-vdW-DF2's lattice (a = 4.891 Å), and is 6.7 Å thick, with its lowest 44% of atoms held and Si outermost. In rev-vdW-DF2 it had the lowest surface energy of 15 endings of 5 low-index faces that aren't polar, each in its smallest cell, at chemical potentials midway between those of the film's equilibria with its two neighbouring solids. In rev-vdW-DF2's tests of this slab with Cl, CO and an adatom, a finer k-mesh than the energies' moved an energy of adsorption by up to 0.008 eV (0.5%), a wider cell (where the site was the same) by 0.005 eV (0.3%), and more held layers by 0.05 eV (3.1%), where the percentages are of those energies' mean size.", "method": "Plane-wave PAW DFT in our DFT code. rev-vdW-DF2 made the structures and vibrations, from starts that learned potentials proposed, and r²SCAN+rVV10, optB88-vdW and RPBE are single points on those structures. optB88-vdW is close kin to rev-vdW-DF2, so their agreement shows little, and RPBE has no dispersion, so it binds large fragments too weakly. A star marks what is adsorbed. Each fragment is alone in its cell on a clean face, where a film that grows is crowded and rough. Energies are electronic, with no zero-point energy unless they say so. The slab is Mo48Si24, with its lowest 32 atoms held, in a cell of 1.35 nm² by 22.5 Å, with a dipole correction. Its k-mesh is 2×2 shifted for structures and 3×3 shifted for energies, which are extrapolated from a Gaussian smearing of 0.2 eV. Each energy had a search for lower electronic states. rev-vdW-DF2's also tested for a magnet, and the other methods have spin only where it found one. Wavenumbers are with the slab held still, so by the reduced mass the stretch of a bond to one of its atoms is too low, by up to about half where that atom is much the lighter. Reactants and products are each at their lowest found, and apart, from runs that aren't among those timed here. Atoms count as bonded within 1.22 times the sum of their covalent radii plus 0.1 Å, and hollows of different stacking aren't told apart.", "search": "The learned potential PET-MAD began 18 scans and 40 guesses with the bonds half made, and refined the lowest, which it also tried at 24 other places. Another learned potential climbed from 32 copies of the lowest tops. DFT tried 4 of the lowest paths, and a lower one may exist. Moves between sites and conformers are taken to be faster than the step. One calculator jumped between all these structures, which is the likely cause of any warning on its trajectory's energy.", "known_errors": ["Against 15 barriers of small molecules on Ru, Rh, Ir and NiAl, derived from measurements (three are those of functionals that match molecular beams, one of them RPBE), the mean absolute error was 0.41 eV (46% of the mean size) in rev-vdW-DF2, 0.50 (55%) in r²SCAN+rVV10, 0.35 (39%) in optB88-vdW and 0.16 (18%) in RPBE. On average rev-vdW-DF2 put the 7 from the gas 0.56 eV (77%) too low, the 5 splittings on the surface 0.29 eV (31%) too low and the 3 recombinations 0.28 eV (22%) too high. In rev-vdW-DF2, 29 differences between them of over 0.2 eV (0.87 on average) were 58% off, and 86% had the right sign. So rev-vdW-DF2 missed our pass mark (0.2 eV and 25%, with differences under 50% off and 85% right in sign). RPBE met it. Trends between faces are barely tested. No measured case had a halogen, a precursor or a large ligand, or was on Mo or a silicide.", "A random 162 steps were searched again on PET-MAD alone, about three times as hard and from another seed. In rev-vdW-DF2 its top was over 0.1 eV lower (about 14% of a typical barrier) in 24, and that much higher in 11. Only 10 of the lower ones were converged saddles that lead to the products, and those were at most 0.5 eV lower.", "As a test of the program alone, VASP made r²SCAN+rVV10 single points on the same structures for 1099 steps of smaller fragments without spin. Its barriers differed from our DFT code's by a mean 0.004 eV (0.6% of their mean size), and by at most 0.03."], "outcome": "The top is a saddle that was converged on DFT's forces, with a negative curvature along its mode. DFT relaxations from its two sides gave the structures before and after it. Those could stop at 0.05 eV/Å, so either may be a shelf and no true minimum.", "top_above_the_reactants_eV": {"rev-vdW-DF2": 0.64, "r²SCAN+rVV10": 0.74, "optB88-vdW": 0.69, "RPBE": 0.74, "range": "0.10 eV, 14% of their mean size (0.10 eV without RPBE)"}, "reaction_energy_eV": {"rev-vdW-DF2": 0.28, "r²SCAN+rVV10": 0.33, "optB88-vdW": 0.35, "RPBE": 0.39, "range": "0.11 eV, 33% of their mean size (0.07 eV without RPBE)", "signs": "agree"}, "rates": {"about": "By transition-state theory, at kT/h over the highest in free energy of the top and the two sides, with no tunnelling, diffusion or count of equivalent paths. Where two fragments meet, a constant is per site, and is to be multiplied by both coverages. The adsorbate's atoms vibrate harmonically on a rigid slab, with imaginary modes and those under 50 cm⁻¹ raised to that, which understates the entropy of what is loosely bound.", "°C": [200, 300, 400], "forward": {"rev-vdW-DF2_zero_point_change_to_the_top_eV": -0.16, "rev-vdW-DF2_prefactor_over_the_top_at_300_°C_per_s": "6.9e+12", "log10_rate_constant_per_s": {"rev-vdW-DF2": [7.7, 8.6, 9.3], "r²SCAN+rVV10": [6.6, 7.7, 8.6], "optB88-vdW": [7.2, 8.2, 9.0], "RPBE": [6.7, 7.8, 8.6], "range": [1.1, 0.9, 0.7], "range_without_RPBE": [1.1, 0.9, 0.7]}}, "backward": {"rev-vdW-DF2_zero_point_change_to_the_top_eV": -0.05, "rev-vdW-DF2_prefactor_over_the_top_at_300_°C_per_s": "1.4e+13", "log10_rate_constant_per_s": {"rev-vdW-DF2": [9.7, 10.4, 10.9], "r²SCAN+rVV10": [9.2, 9.9, 10.5], "optB88-vdW": [10.0, 10.6, 11.0], "RPBE": [9.9, 10.5, 11.0], "range": [0.8, 0.7, 0.5], "range_without_RPBE": [0.8, 0.7, 0.5]}}}, "in_rev-vdW-DF2": {"apart": {"CH2CH*": "C to 1 Mo and 1 Si; C to 1 Mo", "CH2C*": "C to 2 Mo and 1 Si; C to 1 Mo", "H*": "H to 3 Mo"}, "along_the_path": {"before": {"eV_against_the_top_on_the_structures_mesh": -0.66, "parting_C1–H2_Å": 1.1, "bonded": "C to 1 Mo and 1 Si; C to 1 Mo"}, "top": {"eV_against_the_top_on_the_structures_mesh": 0.0, "parting_C1–H2_Å": 1.73, "bonded": "C to 2 Mo and 1 Si; H to 1 Mo; C to 1 Mo"}, "after": {"eV_against_the_top_on_the_structures_mesh": -0.32, "parting_C1–H2_Å": 2.76, "bonded": "C to 2 Mo and 1 Si; H to 1 Mo and 1 Si; C to 1 Mo"}}, "at_the_top": {"bonds_to_the_slab_Å": {"C1–Si(s)": [1.84], "C1–Mo(s)": [2.2, 2.23], "H2–Mo(s)": [1.75], "C3–Mo(s)": [2.4]}, "own_bonds_Å": {"C1–C3": 1.4, "C3–H4": 1.09, "C3–H5": 1.09}, "bader_charge_e": -1.29, "bader_charges_e": {"C1": -1.07, "H2": -0.15, "C3": -0.14, "H4": 0.04, "H5": 0.04}, "work_function_eV": {"clean": 4.7, "with_it": 4.62}, "d_band_centre_of_the_bonded_atoms_when_clean_eV": -0.28, "largest_move_of_a_slab_atom_Å": 0.23, "wavenumbers_cm-1": "692i 217 240 331 429 437 533 663 857 1007 1296 1436 1717 2996 3074", "structure_Å": "C1 0.00 0.00 1.01; H2 -0.14 -1.68 1.37; C3 -0.76 0.83 1.84; H4 -0.29 1.69 2.32; H5 -1.68 0.47 2.31; Mo(s) -0.27 -1.69 -0.38; Mo(s) -1.04 1.26 -0.51; Si(s) 1.47 0.43 -0.01"}}, "run_times": ["a search for a fragment's poses with the learned potential PET-MAD (77 atoms): 117 s on 16 vCPUs (AMD EPYC).", "a search for a step's saddles with the learned potential PET-MAD (77 atoms): 621 s on 16 vCPUs (AMD EPYC).", "rev-vdW-DF2 search for a saddle and its ends in our DFT code, with the learned potential PET-MAD choosing the steps, 2 runs (77 atoms): 355 to 604 s each on 16 vCPUs (AMD EPYC).", "rev-vdW-DF2 relaxation of a slab in our DFT code (72 atoms): 31 s on 16 vCPUs (AMD EPYC).", "rev-vdW-DF2 single point on a slab in our DFT code, with a search for lower electronic states, 3 runs (72 to 77 atoms): 19 to 569 s each on 16 vCPUs (AMD EPYC, Intel Xeon).", "r²SCAN+rVV10 single point on a slab in our DFT code, with a search for lower electronic states, 2 runs (72 to 77 atoms): 95 to 143 s each on 16 vCPUs (AMD EPYC).", "optB88-vdW single point on a slab in our DFT code, with a search for lower electronic states, 2 runs (72 to 77 atoms): 30 to 60 s each on 16 vCPUs (AMD EPYC).", "RPBE single point on a slab in our DFT code, with a search for lower electronic states, 2 runs (72 to 77 atoms): 39 to 44 s each on 16 vCPUs (AMD EPYC).", "searches for saddles and their ends with a learned potential, and not DFT (77 atoms): 6 s on one shared H100.", "rev-vdW-DF2 force constants of an adsorbate by finite differences in our DFT code (77 atoms): 965 s on 16 vCPUs (Intel Xeon)."]}